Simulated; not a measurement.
{"formula": "KCoPO4·H2O", "space_group": "Pc", "property": "dielectric response", "method": {"name": "r²SCAN+U (U = 2.3 eV on Co) finite displacements for the vibrations and the Born charges, by forces and Berry phases, and HSE06 perturbation theory for the electronic permittivity, at 0 K, in its magnetic order and averaged over that order's domains", "program": "dft", "known_error": "In our tests of this method on magnetic insulators in which HSE06 gave a value, most of them with a U, the electronic permittivity was typically 5% from the measured one (12 crystals, whose mean errors reached 10%), and the static one typically 7% (15, many measured at room temperature, whose mean errors reached 21%), but no tested crystal was molecular or hydrogen-bonded."}, "notes": ["Perturbation theory here doesn't take r²SCAN with spin, so the electronic permittivity is HSE06's, on the same structure.", "Harmonic stretches of bonds to H lie several per cent above the real ones.", "Any group that turns in the real crystal, and would add to the static permittivity, is held here in one orientation.", "The indices and the reflectance, at normal incidence, hold well below the gap and above the vibrations, and the polarisability is by Clausius and Mossotti's relation. A single permittivity is a mean over directions, and the single index and the reflectance follow from the mean electronic permittivity. The principal indices are listed lowest first, and the birefringence is their spread.", "Tensors have x along a and y in the plane of a and b, and a Born tensor is that of the atom at its site's listed position, with a row for each direction of the field. An element's sites are numbered in the structure's order.", "The listed frequencies are harmonic, at Γ and transverse, with each degenerate set given once. Stability away from Γ wasn't calculated.", "The static permittivity is for a cell that keeps its shape, so it leaves out any part from a piezoelectric strain.", "The remaining notes are on the crystal's structure and ground state.", "In our tests on oxides, the gap in r²SCAN with a U missed measured ones by 0.5 eV on average, and was about as often too wide as too narrow.", "r²SCAN+U can choose the wrong magnetic order, or give one to a crystal that really has none."], "caution": "The crystal's structure or ground state is in some doubt; see the notes after the results.", "structure": {"cell": {"a": 4.786, "b": 8.251, "c": 7.184, "beta": 128.95}, "sites": [["K", "2a", 0, 0.0443, 0], ["Co", "2a", 0.1202, 0.4853, 0.9952], ["H", "2a", 0.476, 0.3097, 0.8903], ["H", "2a", 0.6522, 0.2933, 0.1632], ["P", "2a", 0.5607, 0.2859, 0.5001], ["O", "2a", 0.215, 0.377, 0.2862], ["O", "2a", 0.4248, 0.2868, 1], ["O", "2a", 0.4915, 0.1062, 0.4958], ["O", "2a", 0.6452, 0.3695, 0.7266], ["O", "2a", 0.8676, 0.3127, 0.4892]], "relaxed_in": "r²SCAN+U (U = 2.3 eV on Co)", "starting_structure": "a calculated one from the Materials Project"}, "values": {"static_permittivity": 6.88, "electronic_permittivity": 2.61, "ionic_permittivity": 4.28, "refractive_index": 1.61, "principal_refractive_indices": [1.587, 1.616, 1.642], "birefringence": 0.055, "reflectance_below_the_gap": 0.055, "electronic_polarisability_Å3_per_formula_unit": 9.19, "static_permittivity_tensor": [[6.81, 0, -0.28], [0, 6.63, 0], [-0.28, 0, 7.22]], "electronic_permittivity_tensor": [[2.66, 0, -0.04], [0, 2.52, 0], [-0.04, 0, 2.64]], "born_charges_e": [{"site": "K", "mean": 1.23, "tensor": [[1.16, 0.04, 0.02], [0.03, 1.4, 0], [0.01, 0, 1.13]]}, {"site": "Co", "mean": 2.13, "tensor": [[2.4, 0.02, 0.03], [0.11, 1.82, -0.05], [0.04, -0.04, 2.16]]}, {"site": "H1", "mean": 0.6, "tensor": [[0.78, 0.11, -0.31], [0.06, 0.36, -0.07], [-0.34, -0.09, 0.67]]}, {"site": "H2", "mean": 0.58, "tensor": [[0.43, 0.01, -0.13], [0.01, 0.36, 0.05], [-0.03, 0.03, 0.95]]}, {"site": "P", "mean": 3.37, "tensor": [[3.46, -0.21, -0.07], [0, 3.36, -0.03], [-0.14, 0, 3.3]]}, {"site": "O1", "mean": -1.74, "tensor": [[-1.65, 0.35, -0.08], [0.26, -1.41, 0.4], [-0.09, 0.53, -2.16]]}, {"site": "O2", "mean": -1.11, "tensor": [[-1.08, 0.13, 0.25], [0.13, -0.99, 0.02], [0.14, 0.04, -1.25]]}, {"site": "O3", "mean": -1.6, "tensor": [[-1.31, -0.18, 0], [-0.23, -2.25, -0.01], [0.01, -0.01, -1.23]]}, {"site": "O4", "mean": -1.78, "tensor": [[-1.71, 0.24, 0.19], [0.16, -1.34, -0.37], [0.23, -0.5, -2.29]]}, {"site": "O5", "mean": -1.69, "tensor": [[-2.47, -0.44, 0.11], [-0.38, -1.31, -0.01], [0.16, -0.02, -1.27]]}], "infrared_active_frequencies_cm-1": [73, 87, 97, 112, 115, 124, 133, 137, 157, 158, 162, 170, 186, 196, 205, 215, 226, 229, 249, 252, 252, 263, 271, 281, 295, 303, 319, 409, 416, 450, 461, 483, 487, 540, 544, 568, 568, 618, 629, 824, 829, 878, 878, 909, 923, 927, 936, 1007, 1024, 1100, 1152, 1586, 1590, 3452, 3457, 3500, 3502], "permittivity_that_each_adds": [0.31, 0.01, 0.06, 0.12, 0.26, 0.09, 0.49, 0.14, 0.09, 0.02, 0.0, 0.01, 0.01, 0.01, 0.6, 0.5, 0.01, 0.02, 0.25, 0.0, 0.01, 0.08, 0.01, 0.02, 0.0, 0.02, 0.16, 0.0, 0.08, 0.03, 0.0, 0.19, 0.0, 0.02, 0.04, 0.02, 0.0, 0.06, 0.01, 0.06, 0.0, 0.01, 0.0, 0.17, 0.02, 0.01, 0.0, 0.12, 0.0, 0.08, 0.0, 0.01, 0.0, 0.01, 0.0, 0.02, 0.0], "other_optical_frequencies_cm-1": [], "highest_polar_longitudinal_frequency_cm-1": 3535}, "ground_state": {"method": "r²SCAN+U", "program": "dft", "energy_above_hull_meV_per_atom": 1, "magnetic_order": "antiferromagnetic"}, "notes_on_the_results": {"notes": ["Of the 4.28 that the ions add to the mean permittivity, 0.60 comes from the vibration at 205 cm⁻¹ (kinetic energy 48% O and 39% Co), 0.50 from that at 215 cm⁻¹ (48% O, 36% Co and 11% P) and 0.49 from that at 133 cm⁻¹ (54% K, 25% O and 18% Co). The lowest vibration that adds 0.1 or more is at 73 cm⁻¹ (48% O and 45% K), and adds 0.31. The polar vibrations' mean frequency, weighted by what each adds and taken over inverse squares, is 155 cm⁻¹.", "The lowest optical vibration's kinetic energy is 48% O and 45% K, and the highest one's 92% H.", "For comparison, the crystal was relaxed again and calculated wholly in PBEsol, with a U of 3.32 eV on Co. Its volume there is 0.9% smaller. Its gap on the k-mesh is then 2.95 eV. That gives a mean electronic permittivity of 2.93 and a static one of 7.69, with the lowest vibration at 79 cm⁻¹. That relaxation, and any run in PBEsol with phonons or Berry phases, count in this record's times, but not in its values.", "The remaining notes are on the crystal's structure and ground state.", "The crystal's relaxation began in space group Pm with 20 atoms in the primitive cell, and didn't keep that symmetry."]}, "run_times": {"this_property": ["r²SCAN+U finite-difference Γ-point phonons with their ground state (40 atoms, 36 k-points, spin-polarised): 2.2 h on 16 vCPUs (AMD EPYC).", "r²SCAN+U single point with Berry-phase polarisation, 121 runs (40 atoms, 36 k-points, spin-polarised): 27 to 92 s each on 16 vCPUs, summing to 99 min.", "HSE06 single point (40 atoms, 8 k-points, spin-polarised): 19 min on 16 vCPUs (AMD EPYC).", "HSE06 DFPT permittivity and Born charges with their ground state (40 atoms, 8 k-points, further k-points of its own for the field's response, spin-polarised): 8.4 min on 32 vCPUs (AMD EPYC).", "PBEsol+U single point, 2 runs (40 atoms, 36 k-points, spin-polarised): 25 to 58 s each on 16 vCPUs (AMD EPYC).", "PBEsol+U search for the lowest filling of the orbitals (40 atoms, 8 k-points, spin-polarised, light settings): 4.9 min on 4 vCPUs (AMD EPYC).", "PBEsol+U relaxation, 2 runs (40 atoms, spin-polarised): 70 s (36 k-points, 10 steps) and 76 s (112 k-points, 2 steps) on 16 vCPUs (AMD EPYC).", "PBEsol+U single point with band energies, 2 runs (40 atoms, 112 k-points, spin-polarised): 69 s (bands at 22 k-points) and 2.2 min (bands at 124 k-points) on 16 vCPUs (AMD EPYC).", "PBEsol+U DFPT Γ-point phonons, permittivity and Born charges with their ground state (40 atoms, 45 k-points, 96-point k-mesh for the field's response in a reduced basis, spin-polarised): 5.6 h on 16 vCPUs (AMD EPYC).", "Together these used 164 vCPU-hours."]}}